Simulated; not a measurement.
{"formula": "SeS2", "space_group": "P1", "property": "surface energy and band edges", "of": {"face": "(0 1 -1)", "terminations": ["half a plane of S, with Se at 0.80 Å beneath it as cut", "half a plane of S, with S at 1.03 Å and Se at 1.63 Å beneath it as cut"]}, "method": {"name": "r²SCAN+rVV10 on a slab", "program": "dft"}, "notes": ["The cut leaves half of one plane on each side, and a face that ends in a whole plane can have very different values.", "The cut breaks 1.2 Se–S (2.22 Å) and 1.2 S–S (2.05 Å) bonds per nm², for the two new faces together.", "The slab's two sides differ, so its energy and stress are their means, and any pair of numbers is in the order of the terminations.", "The slab is bare and stoichiometric. A learned potential (PET-OMat) chose its cut and starting positions, from which r²SCAN+rVV10 relaxed it, with its middle held.", "The remaining notes are on the crystal's structure and ground state.", "The gap in r²SCAN+rVV10 is typically 20 to 30% too narrow, by our tests."], "caution": "Some of these results are doubtful; see the notes after them.", "values": {"mean_surface_energy_J_per_m2": null, "ionisation_energy_eV": null, "electron_affinity_eV": null}, "structure": {"cell": {"a": 4.532, "b": 6.285, "c": 6.257, "alpha": 78.89, "beta": 88.56, "gamma": 69.65}, "sites": [["Se", "1a", 0, 0, 0], ["Se", "1a", 0.0176, 0.0066, 0.3744], ["S", "1a", 0.1636, 0.3077, 0.3815], ["S", "1a", 0.5703, 0.2996, 0.8747], ["S", "1a", 0.7155, 0.5695, 0.7451], ["S", "1a", 0.752, 0.5701, 0.4123]], "relaxed_in": "r²SCAN+rVV10", "starting_structure": "a calculated one from the Alexandria database", "slab": {"atoms": 84, "thickness_A": 26.9, "surface_cell": {"a": 9.68, "b": 9.06, "gamma": 76.0}}}, "ground_state": {"method": "r²SCAN+rVV10", "program": "dft", "energy_above_hull_meV_per_atom": 45, "magnetic_order": "none"}, "notes_on_the_results": {"notes": ["More than 3.5 Å below the face, neighbouring atoms move 0.6 Å against each other as the slab relaxes, so it may no longer be a piece of this crystal. So its figures are unreliable, and none is given as a value."], "on_the_method": {"known_error": "None applies, since it gives no value."}}, "run_times": {"this_property": ["The learned potential PET-OMat, first guess at the structure, which DFT may not use (6 atoms): 9 s on 4 vCPUs (Intel Xeon).", "The learned potential PET-OMat, screening and relaxations of candidate slabs, 4 runs (at most 128 atoms): from 53 s (1 face) to 5.6 min (13 faces) on 16 vCPUs, summing to 8.4 min.", "r²SCAN+rVV10 single point, 11 runs: from 9 s (12 atoms, 63 k-points) to 4.6 min (84 atoms, 36 k-points, cell with vacuum) on 16 vCPUs (AMD EPYC), summing to 11 min.", "r²SCAN+rVV10 single point, 4 runs: from 10 s (24 atoms, 4 k-points, cell with vacuum) to 14 s (6 atoms, 96 k-points) on 4 vCPUs (AMD EPYC), summing to 49 s.", "r²SCAN+rVV10 relaxation in a fixed cell, 4 runs (cell with vacuum): from 41 s (24 atoms, 9 k-points, 10 steps) to 2.8 min (84 atoms, 4 k-points, 12 steps) on 16 vCPUs (AMD EPYC), summing to 7.7 min.", "r²SCAN+rVV10 single point with band energies, 2 runs (cell with vacuum): 49 s (36 atoms, 16 k-points, bands at 20 k-points) and 2.3 min (84 atoms, 9 k-points, bands at 14 k-points) on 16 vCPUs (AMD EPYC).", "r²SCAN+rVV10 single point with band energies, 2 runs (6 atoms, bands at 1 k-point): 10 s (60 k-points) and 10 s (48 k-points) on 4 vCPUs (AMD EPYC).", "HSE06 single point with band energies (6 atoms, 60 k-points, bands at 6 k-points): 29 s on 16 vCPUs (AMD EPYC).", "HSE06 single point (24 atoms, 4 k-points, cell with vacuum): 86 s on 16 vCPUs (AMD EPYC).", "Together these used 8.7 vCPU-hours.", "These runs were for 4 cuts of its faces together."]}}